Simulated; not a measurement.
{"formula": "InBO3", "space_group": "R-3c", "property": "lattice thermal conductivity", "of": {"temperature_K": 300}, "method": {"name": "the phonons' Boltzmann equation with three-phonon, four-phonon and isotope scattering, and wave-like tunnelling between branches, on forces from r²SCAN", "program": "The DFT code, phono3py 4.13 and FourPhonon 1.3, with our own scripts for the force constants", "known_error": "In our test of r²SCAN near 300 K on 44 crystals that are bonded in three dimensions, it lay typically 13% above single crystals' measured values and 50% above polycrystals', and one in ten was off by a factor of 2."}, "notes": ["The crystal is taken as perfectly ordered, and any mixing of its elements on one kind of site, as in a solid solution, would usually lower the conductivity, and greatly if their masses differ widely.", "The conductivity is a mean over directions, for the perfect lattice as it is at 0 K, whether or not that survives to this temperature.", "The force constants were fitted to the forces in 96 randomly displaced supercells, with Born charges found by perturbation theory with r²SCAN.", "The strongest bonds set the cubic forces' share, which says little of a loosely held atom.", "The carriers' medians are weighted by the heat that each mode carries, and that of the free path needn't be the product of the other two. These medians follow whichever modes still carry the heat, so more scattering can raise them.", "Branches are counted from the lowest at each wavevector.", "The phonons' mesh has 1,089 wavevectors, and a listed mode's share of the heat is that of all its equivalent wavevectors together. The modes nearest Γ also stand for the longer waves that the mesh misses, so their shares, and those of the lowest frequencies, depend on the mesh.", "Tunnelling between branches is in the conductivity, and is left out of the shares of the heat and of the medians.", "The grains' walls are taken to scatter every phonon. The values by axis within one grain have the bulk crystal's tunnelling.", "Wavevectors q are in the reciprocal axes of the conventional cell.", "The remaining notes are on the crystal's structure and ground state.", "The gap in r²SCAN is typically 20 to 30% too narrow, by our tests."], "structure": {"cell": {"a": 4.841, "c": 15.511}, "sites": [["In", "6b", 0, 0, 0], ["B", "6a", 0, 0, 0.25], ["O", "18e", 0.2844, 0, 0.25]], "relaxed_in": "r²SCAN", "starting_structure": "a measured one from the Crystallography Open Database"}, "values": {"conductivity_W_per_m_K": 17, "conductivity_by_axis_W_per_m_K": {"a": 17, "b": 17, "c": 17}, "isotopically_pure_conductivity_W_per_m_K": 17, "conductivity_in_100_nm_grains_W_per_m_K": 9.7, "conductivity_by_axis_within_one_100_nm_grain_W_per_m_K": {"a": 10, "b": 10, "c": 8.8}, "frequency_below_which_heat_is_carried_in_100_nm_grains_cm-1": {"50%": 111, "90%": 208}, "percent_of_heat_by_the_lowest_three_branches_in_100_nm_grains": 66, "lattice_thermal_diffusivity_mm2_per_s": 6.7, "isochoric_heat_capacity_MJ_per_m3_K": 2.51, "heat_carriers": {"median_free_path_nm": 54, "median_speed_km_per_s": 3.3, "median_lifetime_ps": 13, "percent_of_heat_capacity_that_carries_half_the_heat": 1.3}, "frequency_below_which_heat_is_carried_cm-1": {"50%": 89, "90%": 181}, "percent_of_heat_by_frequency_cm-1": {"0 to 50": 22, "50 to 75": 21, "75 to 100": 14, "100 to 125": 16, "125 to 150": 11, "150 to 175": 5, "175 to 200": 4, "200 to 225": 2, "over 225": 5}, "percent_of_heat_by_branch": {"1": 22, "2": 25, "3": 31, "4": 6, "5": 5, "6": 2, "7 to 30": 9}, "modes_that_carry_the_most_heat": [{"branch": 3, "at": "q = (0, 0, 1/3)", "equivalent_wavevectors": 2, "frequency_cm-1": 43, "speed_km_per_s": 5.9, "lifetime_ps": 200, "percent_of_heat": 6.0}, {"branch": 3, "at": "q = (1/11, 0, 0)", "equivalent_wavevectors": 6, "frequency_cm-1": 56, "speed_km_per_s": 7.6, "lifetime_ps": 41, "percent_of_heat": 5.5}, {"branch": 2, "at": "q = (1/11, 0, 0)", "equivalent_wavevectors": 6, "frequency_cm-1": 30, "speed_km_per_s": 4.2, "lifetime_ps": 90, "percent_of_heat": 3.6}, {"branch": 2, "at": "q = (1/11, 0, 1/3)", "equivalent_wavevectors": 6, "frequency_cm-1": 34, "speed_km_per_s": 3.3, "lifetime_ps": 130, "percent_of_heat": 2.9}, {"branch": 3, "at": "q = (0, 1/11, 1/3)", "equivalent_wavevectors": 6, "frequency_cm-1": 67, "speed_km_per_s": 6.5, "lifetime_ps": 28, "percent_of_heat": 2.4}, {"branch": 1, "at": "q = (0, 1/11, 1/3)", "equivalent_wavevectors": 6, "frequency_cm-1": 36, "speed_km_per_s": 3.5, "lifetime_ps": 89, "percent_of_heat": 2.3}, {"branch": 3, "at": "q = (1/11, 1/11, 1/3)", "equivalent_wavevectors": 12, "frequency_cm-1": 102, "speed_km_per_s": 6.3, "lifetime_ps": 13, "percent_of_heat": 1.7}, {"branch": 1, "at": "q = (1/11, 0, 1/3)", "equivalent_wavevectors": 6, "frequency_cm-1": 34, "speed_km_per_s": 3.3, "lifetime_ps": 71, "percent_of_heat": 1.6}], "heat_capacity_weighted_anharmonic_linewidth_percent_of_frequency": 1.1, "cubic_forces_at_classical_thermal_displacements_percent_of_harmonic": 14, "four_phonon_percent_of_heat_carrying_phonons_scattering": 4, "tunnelling_percent_of_conductivity": 2}, "ground_state": {"method": "r²SCAN", "program": "dft", "energy_above_hull_meV_per_atom": 0, "magnetic_order": "none"}, "notes_on_the_results": {"notes": ["The conductivity would be 5% higher without four-phonon scattering, and 1% higher in the relaxation-time approximation.", "Our own correction for the longest sound waves, which phono3py's mesh samples poorly, gives 12% of the conductivity.", "By the fitted force constants, the lowest optical mode at Γ is 154 cm⁻¹, with 69% of its kinetic energy on In and 30% on O; and the lowest mode of the waves that double the cell, at q = (0, 1/2, 1), is 91 cm⁻¹, with 90% of its kinetic energy on In.", "A separate calculation of its harmonic spectrum, by frozen waves, found no imaginary mode at its own wavevectors."]}, "run_times": {"this_property": ["Drawing of randomly displaced supercells: 1 s on 4 vCPUs (AMD EPYC).", "r²SCAN single point, 80 runs: from 9 s (30 atoms, 12 k-points) to 29 s (50 atoms, 9 k-points) on 4 vCPUs (AMD EPYC), summing to 23 min.", "r²SCAN single point, 20 runs (50 atoms, 12 k-points): 6 to 11 s each on 16 vCPUs (AMD EPYC), summing to 2.8 min.", "r²SCAN DFPT permittivity and Born charges with their ground state (10 atoms, 108 k-points, further k-points of its own for the field's response): 11 s on 4 vCPUs (Intel Xeon 6975P-C).", "phono3py and FourPhonon, phonon Boltzmann transport with three-phonon scattering and randomly sampled four-phonon processes, after a fit of force constants to given forces (10 atoms, 1,089 three-phonon q-points): 4.3 min on 16 vCPUs (AMD EPYC).", "Together these used 3.4 vCPU-hours."]}}